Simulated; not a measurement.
{"formula": "Li3Ta7O19", "space_group": "P6_3/m", "property": "spin–orbit splittings at the band edges", "method": {"name": "r²SCAN with spin–orbit coupling", "program": "dft", "known_error": "In our tests on 11 semiconductors with no atom heavier than tellurium, r²SCAN's split-off energies were typically 5% under the measured ones (in Carrier and Wei, arXiv:cond-mat/0403409), while its gaps are usually too narrow, and its spin splittings have had only one test against measurement (Sakano et al., arXiv:1205.3005)."}, "notes": ["The bands, and so the gap, were made self-consistent with spin–orbit coupling, with no atom moved.", "The crystal has an inversion, which with time reversal keeps every level twofold, so no band's spins are split.", "The remaining notes are on the crystal's structure and ground state.", "In a wide-gap oxide of Ti, V, Nb, Ta, Mo or W, the gap in r²SCAN is typically 0 to 15% below the measured edge of absorption, by our tests."], "structure": {"cell": {"a": 6.243, "c": 19.921}, "sites": [["Li", "6g", 0.5, 0, 0], ["Ta", "2b", 0, 0, 0], ["Ta", "12i", 0.0289, 0.3341, 0.155], ["O", "4e", 0, 0, 0.1639], ["O", "4f", "1/3", "2/3", 0.1407], ["O", "6h", 0.0708, 0.3627, 0.25], ["O", "12i", 0.0558, 0.2903, 0.0547], ["O", "12i", 0.088, 0.4217, 0.6496]], "relaxed_in": "r²SCAN", "starting_structure": "a calculated one from the Materials Project"}, "values": {"r²SCAN_gap_without_the_coupling_eV": 3.41, "r²SCAN_gap_with_the_coupling_eV": 3.32, "valence_top_at": "Γ", "conduction_bottom_at": "M", "valence_spin_splitting_meV": 0, "valence_spin_splitting_coefficient_α_eV_Å": 0, "conduction_spin_splitting_meV": 0, "conduction_spin_splitting_coefficient_α_eV_Å": 0}, "ground_state": {"method": "r²SCAN", "program": "dft", "energy_above_hull_meV_per_atom": 66, "magnetic_order": "none"}, "notes_on_the_results": {"notes": ["Without the coupling, neither edge is a threefold level that lies clear of the other bands, so no split-off energy is given."]}, "run_times": {"this_property": ["r²SCAN+SOC single point with band energies (58 atoms, 32 k-points, with a search for the band edges over many further k-points): 43 s on 16 vCPUs (AMD EPYC)."]}}